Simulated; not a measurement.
{"material": "amorphous SiO₂/largely crystalline HfO₂ with an oxide layer of Pr, at 10.9×10¹⁴ cations/cm²", "family": "thinner and thicker dipole layers between amorphous silica and largely crystalline hafnia", "design": {"dopant": "Pr", "codopant": null, "share": 50, "cations": 12}, "added_cations_1e14_per_cm2": {"Pr": 10.88}, "method": "Learned potentials made this structure. NEP89 quenched the two films, and PET-MAD relaxed them, and then, with every mass set to 25 u, melted the middle of the stack at 5000 K, held it at 3200 K for 4.5 ps, cooled it to 1400 K in 9 ps and then to 100 K, and relaxed it. r²SCAN in our DFT code at 500 eV (PAW, Γ point, dipole correction) then relaxed it for up to 12 steps, towards 0.12 eV/Å. Atoms tagged 0 stayed where the potentials put them, and those tagged 2 moved as one body. The undoped stacks' and crystalline oxides' values were calculated beforehand in our DFT code, with the same PAW files. A threshold shift is the vacuum step of a blank, which is the same stack with a layer of HfO₂, less this stack's. The learned potential is poor for open 4f shells, so it melted La in place of Pr, and only the DFT relaxation tells the two apart. There Pr is trivalent, with its 4f electrons held in the core, so their levels are left out of the gap. The blank's layer has as many cations as this one. What HSE06 adds to the blank is taken from a blank with eight. No cell was tested for whether bonds still join the silica to the hafnia.", "check_against_measurements": "At this dose the method failed its check. With La, Al and Y, mean shifts from the blank were 0.37 V off, where predicting no shift gives 0.29, though the three came out in the measured order. From the stack with no layer, which wasn't the check's zero, they were 0.20 V off. The measured values were interpolated or scaled from other doses, and the other elements and quantities are unchecked at this one. No measured shift was compared for Pr.", "limits": "There is no silicon channel, gate metal or fixed charge, and the layer was put at the interface by hand. The potentials have no explicit long-range electrostatics. PET-MAD's energies favour large dipoles more than r²SCAN's do, so it probably exaggerates differences between layers. The slab's free faces can set its gap. The melt's height is fixed by an assumed volume for each oxide, which the added thickness mostly repeats.", "note": "This is one small glass. Its step scatters from glass to glass by 0.6 to 1.2 V, depending on the layer, so only the mean of many is a prediction. A state's shares are as our DFT code divides it among the atoms, and another division would give other shares.", "caution": "Some of these results are doubtful; see the notes after them.", "zero_of_the_shifts": "The blank only adds HfO₂ to HfO₂, which should shift nothing, yet its vacuum step lies 0.41 ± 0.05 V from that of the stack with no layer, for an unknown cause. So the zero of these shifts is unsure by about that much, and those from the blank were mostly more negative than the measured ones.", "threshold_shift_of_all_cells_V": {"mean": -0.858, "standard_error": 0.08, "cells": 127, "mean_from_the_stack_with_no_layer": -0.445}, "r2SCAN": {"vacuum_step_hafnia_less_silica_eV": -2.024, "slab_gap_eV": 3.577, "highest_filled_state_shares": {"O": 0.94, "Si": 0.01, "Hf": 0.01, "Pr": 0.04}, "lowest_empty_state_shares": {"O": 0.44, "Si": 0.0, "Hf": 0.55, "Pr": 0.0}, "threshold_shift_V": 0.179, "largest_force_left_eV_per_angstrom": 0.119, "dopants": {"Pr": {"effective_coordination_number": 5.31, "oxygen_bond_angstrom": 2.409, "share_of_its_oxygens_on_Si": 0.41, "share_of_its_oxygens_on_Hf": 0.51}}, "Si_O_Si_bridges": 40, "oxygens_on_one_Si": 16, "O_O_bonds": 0}, "structure_from_the_learned_potentials": {"cell_angstrom": [10.5, 10.5, 31.0], "elements": "O O Si O O O O Si Si O O Si O O O Si O O Si Si Si O O Si O O O Si O O Si Si O O O O O Si Si O O O Si Si O O Si O O Si O O O O O O O O O Si O Si Si O O O O Si Si O O Si O Hf O Hf O Hf Hf O O Hf Hf O O O O Hf O O O O O O O Hf O Hf O Hf O Hf O O Hf O O Hf O O O Hf O Hf O O O O O Hf O O O Hf O O O O Hf Hf O Hf Hf Hf O O O Hf O O O O O Hf Pr O O O Pr O O Pr Pr Pr Pr O O O O O O O O O Pr Pr Pr O O Pr Pr O Pr O", "tags": "011101000101001110010010000011001100010010101110111010100001101011110111112211121121222211222112111112122111222222221111121112121221121222211222111111111111111111111111111111", "positions_angstrom": [[2.293, 9.936, 7.169], [6.748, 0.17, 10.688], [7.901, 8.752, 15.228], [5.811, 5.774, 10.725], [10.026, 10.475, 7.374], [3.818, 5.037, 15.8], [7.614, 9.796, 6.066], [3.198, 8.731, 6.575], [0.568, 2.601, 8.642], [3.739, 1.048, 12.581], [9.346, 1.275, 5.278], [2.774, 10.29, 13.301], [1.461, 1.271, 8.65], [9.196, 4.045, 5.409], [5.876, 2.852, 13.262], [7.006, 6.084, 9.625], [6.903, 7.433, 15.671], [6.15, 9.936, 8.221], [1.002, 10.329, 8.069], [7.313, 3.482, 12.952], [3.392, 6.002, 7.451], [3.493, 7.612, 7.728], [8.417, 3.009, 14.052], [0.441, 7.893, 5.775], [5.853, 1.203, 6.26], [0.282, 7.858, 7.416], [1.754, 5.787, 7.518], [6.083, 5.442, 6.717], [9.23, 8.056, 14.577], [4.253, 0.545, 9.95], [0.398, 6.431, 8.227], [9.341, 2.633, 6.198], [8.005, 4.754, 9.68], [3.642, 3.013, 10.655], [2.081, 8.043, 5.503], [0.166, 2.857, 7.1], [4.703, 9.292, 6.093], [2.982, 4.209, 9.731], [6.062, 10.117, 6.605], [10.09, 9.16, 5.193], [1.758, 1.182, 11.079], [6.029, 2.026, 8.72], [6.0, 6.095, 12.319], [9.2, 10.286, 5.969], [0.952, 9.548, 9.542], [1.565, 3.729, 9.147], [1.049, 10.141, 11.059], [9.614, 5.577, 7.631], [10.123, 10.313, 11.773], [3.392, 1.419, 10.987], [9.741, 2.642, 9.58], [6.267, 6.156, 8.16], [6.348, 7.601, 12.69], [4.55, 5.86, 6.25], [2.159, 9.415, 12.045], [10.116, 6.56, 5.263], [7.469, 5.895, 5.943], [5.995, 3.833, 6.72], [8.076, 2.392, 7.178], [5.847, 0.534, 9.432], [3.796, 9.492, 14.24], [9.087, 5.544, 6.054], [8.984, 3.773, 10.477], [3.85, 4.76, 8.421], [0.788, 6.573, 12.457], [2.442, 5.263, 10.871], [7.802, 7.389, 10.074], [0.87, 5.738, 11.131], [6.465, 2.39, 7.203], [10.244, 4.503, 11.286], [0.421, 6.56, 9.8], [7.504, 6.108, 16.529], [7.121, 4.093, 22.009], [7.852, 2.085, 21.904], [4.72, 0.557, 23.797], [8.212, 1.819, 25.376], [6.691, 2.425, 16.272], [9.616, 7.132, 19.125], [5.039, 3.638, 17.018], [6.458, 2.97, 25.805], [3.164, 1.767, 20.917], [8.133, 9.141, 21.362], [9.958, 4.404, 24.274], [8.33, 5.051, 15.613], [4.719, 5.807, 23.792], [9.965, 0.528, 25.75], [1.209, 0.562, 23.793], [4.714, 7.066, 25.373], [3.033, 9.61, 22.183], [3.72, 7.606, 17.214], [9.968, 8.22, 25.803], [8.215, 8.535, 23.99], [4.717, 8.534, 23.985], [6.292, 9.638, 22.229], [8.77, 5.228, 19.711], [4.713, 1.819, 25.376], [5.814, 2.038, 21.468], [4.429, 3.42, 20.181], [1.24, 3.583, 14.146], [8.641, 3.05, 16.187], [8.36, 9.607, 16.533], [1.21, 1.819, 25.375], [10.199, 7.212, 21.207], [1.209, 3.286, 23.983], [1.211, 7.07, 25.37], [8.546, 8.765, 19.482], [0.755, 7.775, 18.306], [1.207, 8.748, 21.603], [6.469, 0.528, 25.748], [4.712, 3.281, 23.981], [2.961, 5.777, 25.735], [9.965, 9.656, 24.277], [8.208, 5.812, 23.793], [2.96, 4.4, 24.271], [8.209, 3.285, 23.985], [1.204, 5.81, 23.79], [10.421, 4.02, 17.136], [1.758, 0.066, 17.039], [2.387, 7.167, 21.208], [9.954, 3.606, 19.067], [0.906, 5.094, 19.626], [2.962, 8.217, 25.801], [3.485, 3.914, 18.4], [4.677, 0.378, 21.576], [10.016, 4.678, 22.224], [6.463, 5.777, 25.749], [7.868, 0.541, 20.688], [6.462, 8.218, 25.807], [1.154, 1.477, 20.758], [6.468, 9.652, 24.279], [8.22, 0.561, 23.794], [1.284, 5.493, 21.536], [8.303, 5.601, 21.621], [6.461, 4.404, 24.276], [7.226, 7.263, 21.464], [9.96, 2.971, 25.803], [2.962, 0.528, 25.744], [8.214, 7.067, 25.377], [2.961, 2.968, 25.801], [1.238, 10.116, 20.202], [9.931, 9.646, 22.204], [1.214, 8.536, 23.979], [9.959, 5.778, 25.745], [2.965, 9.652, 24.276], [5.574, 0.821, 14.765], [1.262, 6.934, 15.652], [5.331, 10.361, 16.894], [8.573, 2.456, 18.185], [3.53, 9.644, 18.111], [8.63, 6.778, 17.456], [1.606, 0.529, 14.131], [3.56, 3.818, 13.726], [4.5, 7.31, 15.054], [2.23, 5.904, 17.571], [7.025, 0.55, 18.291], [8.145, 2.948, 11.603], [9.734, 2.383, 21.029], [5.584, 2.608, 18.776], [2.819, 4.394, 22.056], [6.254, 5.292, 17.121], [1.028, 2.269, 19.04], [5.041, 10.008, 19.868], [9.966, 1.669, 15.603], [5.002, 5.255, 20.462], [1.599, 2.201, 16.442], [0.268, 9.033, 16.265], [10.348, 5.821, 14.372], [3.961, 2.415, 15.703], [7.187, 9.718, 14.143], [10.367, 1.883, 13.228], [4.794, 7.063, 21.607], [4.662, 5.733, 13.171], [7.915, 9.006, 11.7], [7.245, 5.107, 12.819]]}, "structure_after_r2SCAN": {"cell_angstrom": [10.5, 10.5, 31.0], "elements": "O O Si O O O O Si Si O O Si O O O Si O O Si Si Si O O Si O O O Si O O Si Si O O O O O Si Si O O O Si Si O O Si O O Si O O O O O O O O O Si O Si Si O O O O Si Si O O Si O Hf O Hf O Hf Hf O O Hf Hf O O O O Hf O O O O O O O Hf O Hf O Hf O Hf O O Hf O O Hf O O O Hf O Hf O O O O O Hf O O O Hf O O O O Hf Hf O Hf Hf Hf O O O Hf O O O O O Hf Pr O O O Pr O O Pr Pr Pr Pr O O O O O O O O O Pr Pr Pr O O Pr Pr O Pr O", "tags": "011101000101001110010010000011001100010010101110111010100001101011110111112211121121222211222112111112122111222222221111121112121221121222211222111111111111111111111111111111", "positions_angstrom": [[2.293, 9.936, 7.169], [6.79, 0.209, 10.669], [8.218, 8.935, 15.086], [5.879, 5.909, 10.675], [10.026, 10.475, 7.374], [4.016, 5.173, 15.647], [7.614, 9.796, 6.066], [3.198, 8.731, 6.575], [0.568, 2.601, 8.642], [3.803, 1.138, 12.562], [9.346, 1.275, 5.278], [2.903, 10.329, 13.244], [1.461, 1.271, 8.65], [9.196, 4.045, 5.409], [5.999, 2.918, 13.196], [7.079, 6.162, 9.58], [7.161, 7.657, 15.522], [6.15, 9.936, 8.221], [1.002, 10.329, 8.069], [7.423, 3.564, 12.857], [3.392, 6.002, 7.451], [3.493, 7.612, 7.728], [8.583, 3.113, 13.905], [0.441, 7.893, 5.775], [5.853, 1.203, 6.26], [0.282, 7.858, 7.416], [1.754, 5.787, 7.518], [6.083, 5.442, 6.717], [9.519, 8.18, 14.454], [4.273, 0.552, 9.946], [0.398, 6.431, 8.227], [9.341, 2.633, 6.198], [8.061, 4.823, 9.65], [3.697, 3.053, 10.649], [2.081, 8.043, 5.503], [0.166, 2.857, 7.1], [4.703, 9.292, 6.093], [2.986, 4.224, 9.728], [6.062, 10.117, 6.605], [10.09, 9.16, 5.193], [1.806, 1.226, 11.067], [6.029, 2.026, 8.72], [6.114, 6.219, 12.252], [9.2, 10.286, 5.969], [0.982, 9.549, 9.544], [1.577, 3.716, 9.157], [1.127, 10.166, 11.049], [9.614, 5.577, 7.631], [10.214, 10.365, 11.779], [3.44, 1.465, 10.966], [9.73, 2.642, 9.541], [6.267, 6.156, 8.16], [6.503, 7.702, 12.677], [4.55, 5.86, 6.25], [2.292, 9.454, 11.984], [10.116, 6.56, 5.263], [7.469, 5.895, 5.943], [5.995, 3.833, 6.72], [8.076, 2.392, 7.178], [5.865, 0.538, 9.427], [4.0, 9.593, 14.153], [9.087, 5.544, 6.054], [9.011, 3.804, 10.422], [3.85, 4.76, 8.421], [0.763, 6.638, 12.382], [2.452, 5.266, 10.875], [7.898, 7.469, 9.966], [0.876, 5.73, 11.116], [6.465, 2.39, 7.203], [10.293, 4.463, 11.258], [0.422, 6.547, 9.79], [7.762, 6.306, 16.314], [7.538, 4.473, 21.782], [8.28, 2.442, 21.64], [5.175, 0.942, 23.52], [8.667, 2.204, 25.099], [6.973, 2.548, 16.101], [9.939, 7.484, 18.829], [5.307, 3.8, 16.818], [6.913, 3.355, 25.528], [3.564, 2.112, 20.684], [8.57, 9.51, 21.097], [10.413, 4.789, 23.997], [8.595, 5.251, 15.396], [5.175, 6.192, 23.515], [10.42, 0.913, 25.473], [1.664, 0.947, 23.516], [5.169, 7.451, 25.096], [3.48, 9.948, 21.923], [4.156, 7.769, 17.172], [10.423, 8.604, 25.526], [8.671, 8.92, 23.713], [5.172, 8.918, 23.708], [6.736, 10.013, 21.97], [9.184, 5.536, 19.476], [5.168, 2.204, 25.099], [6.242, 2.394, 21.232], [4.839, 3.776, 19.982], [1.476, 3.674, 13.971], [8.882, 3.248, 15.989], [8.728, 9.812, 16.359], [1.665, 2.204, 25.098], [10.617, 7.576, 20.904], [1.664, 3.671, 23.706], [1.666, 7.455, 25.093], [8.897, 9.13, 19.214], [1.057, 8.07, 17.989], [1.647, 9.09, 21.312], [6.924, 0.914, 25.471], [5.167, 3.666, 23.704], [3.417, 6.162, 25.458], [10.42, 10.041, 24.0], [8.663, 6.197, 23.516], [3.416, 4.785, 23.994], [8.665, 3.67, 23.708], [1.659, 6.195, 23.513], [10.756, 4.32, 16.858], [2.14, 0.317, 16.898], [2.839, 7.522, 20.877], [10.322, 3.919, 18.793], [1.313, 5.373, 19.376], [3.417, 8.602, 25.524], [3.839, 4.2, 18.243], [5.1, 0.733, 21.302], [10.458, 5.067, 21.965], [6.918, 6.162, 25.472], [8.281, 0.901, 20.434], [6.917, 8.604, 25.53], [1.566, 1.802, 20.481], [6.923, 10.037, 24.002], [8.675, 0.946, 23.518], [1.717, 5.85, 21.239], [8.726, 5.96, 21.353], [6.916, 4.789, 23.999], [7.651, 7.632, 21.213], [10.415, 3.356, 25.526], [3.417, 0.912, 25.466], [8.669, 7.452, 25.1], [3.416, 3.353, 25.524], [1.732, 10.441, 19.915], [10.39, 10.03, 21.92], [1.67, 8.921, 23.702], [10.414, 6.163, 25.468], [3.42, 10.037, 23.999], [5.768, 0.915, 14.594], [1.773, 7.261, 15.415], [5.66, 10.539, 16.716], [8.902, 2.757, 18.005], [3.886, 9.842, 17.933], [8.881, 6.956, 17.264], [1.678, 0.467, 14.079], [3.774, 3.929, 13.59], [4.757, 7.438, 14.916], [2.597, 6.17, 17.393], [7.392, 0.781, 18.047], [8.15, 2.964, 11.503], [10.167, 2.741, 20.795], [5.918, 2.84, 18.575], [3.248, 4.75, 21.784], [6.508, 5.464, 16.859], [1.395, 2.567, 18.758], [5.438, 10.229, 19.674], [10.215, 1.859, 15.461], [5.435, 5.615, 20.223], [1.87, 2.439, 16.271], [0.668, 9.365, 15.925], [10.709, 5.999, 14.444], [4.197, 2.555, 15.556], [7.493, 9.896, 13.995], [10.541, 2.01, 13.112], [5.251, 7.486, 21.322], [4.752, 5.9, 13.069], [8.046, 9.086, 11.605], [7.316, 5.177, 12.726]]}, "notes_on_the_results": {"known_limit": "Where our DFT code holds a lanthanide's 4f shell in the core, it uses pslibrary's PAW files with an added f projector. That projector was set by agreement with VASP, so a repeat in VASP isn't wholly independent. "}, "run_times": ["melt and quench of 2 cells with the learned potential PET-MAD, 64 runs (174 atoms): 2,315 to 6,805 s each on 4 vCPUs (AMD EPYC, Intel Xeon).", "r²SCAN relaxation in our DFT code, 128 runs (174 atoms): 188 to 1,014 s each on 16 vCPUs (AMD EPYC, Intel Xeon).", "HSE06 single point in our DFT code, 4 runs (174 atoms): 614 to 946 s each on 16 vCPUs (AMD EPYC, Intel Xeon)."]}